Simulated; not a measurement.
{"formula": "LaPt4Zn6", "space_group": "P-6m2", "property": "orbital make-up of the electronic states", "method": {"name": "r²SCAN, with Löwdin's projections of the states", "program": "our DFT code", "known_error": "In our tests on 61 crystals, our DFT code and VASP agreed within 0.05 eV on a centre and 1 point on a share nine times in ten, but another choice of orbitals often changes a share by 10 to 60% of itself, and typically moves a centre by 0.1 eV, or by 0.3 for an early metal's d and 0.7 for a metal's p."}, "notes": ["Our DFT code projects the states on free atoms' orbitals, made orthogonal by Löwdin's method, and our own script averages over energy, so counts and shares are approximate.", "A shell's centre is the mean energy of the middle 80% of its filled states, over all its element's atoms, and its marks are the means around their 10% and 90% points. Its count includes its share of the bonds, so a formally empty shell has one too.", "In our tests against measurement (in arXiv:1505.05245 and arXiv:2007.11150), r²SCAN put the d states of Zn and Cd 1.6 to 3.2 eV too high.", "Energies are from the Fermi level, and states are counted down to −12 eV, or −17 for La 5d and Zn 3d. A shell may have gaps between its marks, so its centre is a mean and needn't be a level. Weight in a distant band can pull a mark far out, and the centre too.", "Densities of states are of both spins, and are converged to about 5%, except beside narrow peaks and in dips. Those at the Fermi level are averaged over about 0.1 eV, so beside a steep edge they take in its tail.", "The d shell of La is wide enough to take in part of the neighbours' states, so its weight in the filled states and at the Fermi level can be too high.", "The f shell of La is empty in the free atom, so its count is mixed in from other states, and its weight in the filled states and at the Fermi level depends much on the projection.", "These states are calculated without spin–orbit coupling, which would split Pt 5d."], "caution": "Some of these results are doubtful; see the notes after them.", "structure": {"cell": {"a": 7.284, "c": 4.051}, "sites": [["La", "1a", 0, 0, 0], ["Pt", "1c", "1/3", "2/3", 0], ["Pt", "3k", 0.7997, 0.2003, 0.5], ["Zn", "3j", 0.5355, 0.4645, 0], ["Zn", "3k", 0.2039, 0.7961, 0.5]], "relaxed_in": "r²SCAN", "starting_structure": "a calculated one from the Alexandria database"}, "values": {"filled_shells": {"La 5d": {"electrons_per_atom": 2.3, "centre_eV": -2.69, "lower_mark_eV": -6.2, "upper_mark_eV": -0.3}, "La 4f": {"electrons_per_atom": 0.2, "centre_eV": -1.96, "lower_mark_eV": -4.8, "upper_mark_eV": -0.3}, "Pt 5d": {"electrons_per_atom": 9.3, "centre_eV": -3.25, "lower_mark_eV": -5.6, "upper_mark_eV": -1.9}, "Zn 3d": {"electrons_per_atom": 10.0, "centre_eV": -7.24, "lower_mark_eV": -7.7, "upper_mark_eV": -6.5}}, "states_at_the_fermi_level_per_eV_per_atom": 0.27, "mean_states_per_eV_per_atom_in_ranges_from_the_fermi_level": {"−1.5 to 0 eV": 0.34, "−0.3 to 0 eV": 0.35, "0 to 0.3 eV": 0.27, "0 to 1.5 eV": 0.36}, "shares_at_the_fermi_level_percent": {"Pt 5d": 19, "La 5d": 18, "La 4f": 2, "Zn 3d": 1, "the rest": 59}, "states_at_the_fermi_level_per_eV_per_atom_of_its_element": {"La 5d": 0.55, "La 4f": 0.061, "Pt 5d": 0.14, "Zn 3d": 0.007}}, "ground_state": {"method": "r²SCAN", "program": "our DFT code", "energy_above_hull_meV_per_atom": 24, "magnetic_order": "none"}, "notes_on_the_results": {"notes": ["Within 1.5 eV of the Fermi level the density of states, per eV and atom and averaged over about 0.1 eV, is highest (0.46) at the upper end of that range. Within 1.5 eV of the Fermi level it is lowest (0.23) at −1.35 eV.", "The rest of the states lies in shells that aren't named, such as most elements' outer s, or in no orbital, as between the atoms. At the Fermi level it is so large that the named shells are a poor description. Most metals' empty p shells aren't projected on, so their neighbours' counts and shares take in part of that weight."]}, "run_times": {"this_property": ["Our DFT code, r²SCAN single point with density of states (11 atoms, 324 k-points, 1,936-point k-mesh for the density of states): 30 s on 16 vCPUs (AMD EPYC)."]}}